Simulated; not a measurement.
{"formula": "ZrTi2Co", "space_group": "Pnma", "property": "optical response and colour of a metal", "method": {"name": "r²SCAN", "program": "dft", "known_error": "In our tests on 21 metals, its reflectance near 633 nm missed the measured one by 4 percentage points in the median, but by 19 to 28 in copper, TiN and AuAl₂, and in an earlier test by 38 in VN."}, "notes": ["The spectrum is that of independent particles, without local fields or spin–orbit coupling. The free electrons' damping isn't calculated, but taken as 0.1 eV. The transitions between bands are smeared by 0.1 eV, and their lifetimes, which would smooth peaks and dips, are left out.", "A reflectance is a flat surface's at normal incidence, and the colour is that of its mirror reflection in daylight. They and ε are means over polarisations. The film is free-standing and has that mean ε, and the sunlight is AM1.5G. The sphere is far smaller than the wavelength, and a value for a range is a mean over photon energy. The dip is the lowest clear local minimum from 390 to 750 nm, and its place is only rough.", "The lowest plasmon is taken as the first energy at which ε₁ rises through zero with an ε₂ under 2, or under 5 if that zero is sharp. The strongest peak of energy loss can lie far higher. Over 8 eV ε₁ often grazes zero, so the plasmon can be many eV wide, and another zero could have counted. Its energy hasn't been tested against measurement.", "The remaining notes are on the crystal's structure and ground state.", "r²SCAN puts the magnetic metals Cr, Fe and Co too low in energy beside many of their compounds, so one that has been made can seem unstable, most of all where that element is among its competing phases."], "caution": "The crystal's structure or ground state is in some doubt; see the notes after the results.", "structure": {"cell": {"a": 7.761, "b": 6.383, "c": 5.435}, "sites": [["Zr", "4c", 0.0274, 0.25, 0.0916], ["Ti", "8d", 0.1755, 0.0406, 0.6053], ["Co", "4c", 0.4046, 0.25, 0.8542]], "relaxed_in": "r²SCAN", "starting_structure": "a calculated one from the Alexandria database"}, "values": {"unscreened_plasma_energy_of_free_electrons_eV": 2.07, "least_unscreened_plasma_energy_over_polarisations_eV": 1.6, "polarisation_of_plasmon_and_onset": "along b", "lowest_plasmon_eV": 15.98, "interband_onset_eV": null, "reflectance_percent": {"450 nm": 56, "550 nm": 58, "633 nm": 56, "650 nm": 56}, "permittivity_at_633_nm": {"ε1": 6.9, "ε2": 29}, "dip_in_reflectance": {"wavelength_nm": 700, "reflectance_percent": 55}, "interband_ε2": {"0.5 eV": 77, "0.75 eV": 53, "1 eV": 41, "1.25 eV": 33, "1.5 eV": 30, "2 eV": 29, "3 eV": 20, "5 eV": 8.3}, "colour_CIELAB": {"L*": 81, "a*": -1, "b*": 2, "C*": 2}, "sunlight_absorbed_by_an_opaque_piece_percent": 41, "daylight_through_a_10_nm_film_percent": 16, "width_of_hyperbolic_range_eV": 0.0, "absorption_of_a_small_sphere_in_water_um2_per_um3": {"400 to 700 nm": 11, "700 to 1350 nm": 4.1}, "mean_interband_ε2_from_800_to_2500_nm": 44}, "ground_state": {"method": "r²SCAN", "program": "dft", "energy_above_hull_meV_per_atom": 84, "magnetic_order": "none"}, "notes_on_the_results": {"notes": ["The free electrons' plasma energy is 2.07 eV (1.6 along a, 2.5 along b and 2.0 along c). The plasmon is given for light polarised along b, where the crystal conducts best. That polarisation's ε₁ first rises through zero at 0.87 eV, but with an ε₂ of 50 that is too damped to count as a plasmon. The lowest zero that is sharp, or has little loss, is the plasmon at 15.98 eV.", "For light polarised along b, the ε₂ of the transitions between bands is already over 1 at 0.3 eV, the lowest energy that is looked at, so no onset is given. A clear window, in which it stays under 1 just above the plasmon, is looked for only where the plasmon lies under 5 eV.", "The absorption of a small sphere of it in water has no strong, clear peak between 0.5 and 5 eV, but rises to 59 μm² per μm³ by 5 eV. The sphere's plasmon needs ε₁ near −3.5 and a small ε₂.", "From 2.07 eV to 2.70 eV, ε₁ is negative for one polarisation and positive for another, and that is the widest of several such stretches. But to count as hyperbolic it has to be larger in size than ε₂ in both, and no such range is 0.05 eV wide. Within that stretch it comes nearest at 2.56 eV, where ε is 1.6 + 25i along a, −1.3 + 23i along b and −1.4 + 21i along c.", "The remaining notes are on the crystal's structure and ground state.", "Another structure of this formula, one from OQMD in space group Cmcm, lies 38 meV per atom below the crystal."]}, "run_times": {"this_property": ["r²SCAN single point with independent-particle optics (16 atoms, 240 k-points, 120-point k-mesh for the optics, 268 bands, k·p interpolation between the k-points): 2.1 min on 16 vCPUs (Intel Xeon)."]}}